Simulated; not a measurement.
{"film": "amorphous In–Zn oxide (In:Zn = 1:5)", "atoms_in_a_cell": {"In": 12, "Zn": 60, "O": 78}, "method": "Plane-wave PAW calculations in our DFT code, on periodic amorphous cells of about 72 metal atoms, which a learned potential quenched and r²SCAN relaxed. The other methods are single points there, and the nuclei are at rest. DD-PBE0 has 1/ε∞ of exact exchange, and HISS is a double range-separated hybrid. DD-RSH-CAM has Thomas and Fermi's range here, counting the d shells, which isn't fitted to ε(q) as the published method's is. In the gaps that share is 0.253 and that range 1.29 Å⁻¹, while for ε∞ DD-PBE0's share is 1.11 over r²SCAN's ε∞ of the cell. The structures are from the one k-point (¼, ¼, ¼), and the levels and masses from a 2×2×2 mesh that includes Γ. Permittivities are by perturbation theory, with the field on a shifted 2×2×2 mesh. The middle of the smooth cutoff is at 540 eV, or 510 in the hybrids and 570 in TASK, and the ageing's trials were at 330.", "film's_making": "The film is modelled by 6 cubic, periodic and stoichiometric cells of 150 atoms, with no surface and no hydrogen of their own. A learned potential cooled each from a melt, at 30 K/ps from 1,900 to 700 K, at no pressure. Most compositions were cooled more slowly, but those like this one then tend to crystallise. 2 more of this film's cells were dropped for beginning to crystallise. r²SCAN relaxed the cells to zero pressure, though a cube keeps a shear stress of about 1 GPa, and aged them: it put a vacancy (neutral, and +2) or a proton at each O, or a hydride beside each metal atom, relaxed, undid that and relaxed again, and kept any form that was over 0.04 eV lower with no O–O or metal–metal bond. A wider search can still find lower ones. A sputtered or ALD film isn't made so, and its structure may differ.", "definitions": "The gap is from the highest filled level to the lowest empty one. The former is a localised tail state, so it isn't a Tauc gap. An edge's zero is the electrostatic potential within 0.5 Å of the O nuclei, less the free atom's, as a mean. It depends on the PAW datasets, so only changes between films in one method mean anything. Those aren't band offsets, since the zero moves with O's neighbours, as a core level does. The mass is the mean of three at the conduction band's minimum, with no carriers. The ions' part is harmonic and at fixed strain, and one soft mode can raise it greatly, so a film's is its cells' median. A metal atom is bonded to each O within 2.65 Å for In, 2.4 for Ga and 2.5 for Zn. The number of atoms that a state is spread over is the inverse of the sum of their shares' squares. Bragg strength is the mean of the three largest |⟨exp(ik·r)⟩|², and crystal-like atoms are counted by Steinhardt's q₆, each for the more ordered of the cations and the anions. A cell that passed 0.35 or 25% was dropped.", "known_errors": "In one cell of InGaZnO₄, Γ alone gave gaps within 0.05 eV (1.1%) of this mesh's in r²SCAN, TASK, HSE06, PBE0, DD-RSH-CAM and G₀W₀, and finer meshes raised r²SCAN's ε∞ by 0.4%. G₀W₀'s gap there, at Γ, was 21% wider from HSE06 than from r²SCAN. Before any ageing, eight cells of InGaZnO₄ that were three times as large had mean gaps at Γ 11 ± 4% narrower in r²SCAN and 7 ± 2% in HSE06 than eight of this size (with standard errors). So the gap isn't converged in size, probably since a larger cell holds a deeper tail state. In r²SCAN those cells were 1.3 ± 0.8% denser, and their mean bonds 0.1 to 0.2% longer. For ten cells drawn at random across the films, r²SCAN in VASP (at 600 eV, with its own PAW datasets) gave gaps at Γ 1.2 to 2.7% narrower than our DFT code's, and pressures of 0.8 to 1.1 GPa, which our DFT code's stiffnesses turn into 0.8 to 1.2% more volume. With harder datasets, at 750 eV and Γ alone, one of them had −0.6 GPa.", "lab_check": "Against measured films, r²SCAN's densities of InGaZnO₄, In₂O₃ and Ga₂O₃ were 2.3% off and the peaks of six bond lengths 0.9% (root mean squares), within our bars of 5 and 2%. Ten measured gaps, of eight compositions from In:Ga:Zn 1:0:1 to Ga₂O₃, were compared with the nearest of ours. On average HSE06's were 21% too narrow, which misses our bar of 15%, r²SCAN's 56%, TASK's 25% and those of G₀W₀ on r²SCAN 6%, while HISS's were 8% too wide, DD-PBE0's 9% and DD-RSH-CAM's 34%. A measured gap is an extrapolated onset, which leaves out the tail states that set these. HSE06's changes with composition were off by 18% of the measured changes (0.14 eV), within our bar of 50%. With no bar set, for InGaZnO₄ and Ga₂O₃ the root of DD-PBE0's ε∞ was 3 to 5% under the refractive index at 620 to 980 nm, and that ε∞ with the ions' part was 1 and 10% over the static permittivity. The masses and edges weren't checked.", "cell": 1, "structure_in_r²SCAN": {"cube's_side_Å": 12.3083, "positions_Å": ["In 6.137 8.672 11.037", "In 4.206 0.244 2.652", "In 11.089 5.978 1.895", "In 1.595 1.053 5.251", "In 9.829 9.761 5.985", "In 10.086 4.313 11.069", "In 1.981 4.742 10.512", "In 2.289 6.144 1.672", "In 3.519 1.354 11.136", "In 8.955 4.761 7.457", "In 0.711 8.876 1.597", "In 8.644 7.739 9.432", "Zn 9.280 2.043 5.563", "Zn 6.457 10.482 2.472", "Zn 9.388 1.886 0.816", "Zn 4.649 2.424 5.486", "Zn 11.229 11.635 0.990", "Zn 2.249 10.086 4.107", "Zn 0.394 7.402 4.782", "Zn 12.086 7.008 10.288", "Zn 0.544 10.080 6.866", "Zn 2.663 8.248 11.469", "Zn 7.463 6.200 0.211", "Zn 5.060 0.485 8.341", "Zn 0.054 1.926 11.415", "Zn 9.791 8.291 0.024", "Zn 10.653 4.703 4.621", "Zn 10.260 2.264 8.673", "Zn 1.957 2.280 8.594", "Zn 9.381 11.769 7.864", "Zn 12.177 12.216 8.469", "Zn 3.151 7.285 4.348", "Zn 5.836 6.932 7.491", "Zn 6.579 9.994 7.561", "Zn 9.068 12.175 3.195", "Zn 5.537 4.953 2.879", "Zn 12.265 4.907 8.455", "Zn 4.691 3.621 8.636", "Zn 11.253 2.256 3.070", "Zn 1.253 11.326 11.126", "Zn 9.724 0.755 10.681", "Zn 8.542 10.953 0.250", "Zn 6.145 12.294 0.274", "Zn 4.575 11.774 5.810", "Zn 6.300 2.866 0.597", "Zn 4.971 7.631 1.757", "Zn 3.346 10.365 9.184", "Zn 8.395 7.181 5.804", "Zn 7.488 11.229 9.960", "Zn 2.891 5.146 6.858", "Zn 10.999 7.255 7.014", "Zn 4.298 6.810 9.600", "Zn 8.650 4.525 1.940", "Zn 7.315 1.924 7.596", "Zn 3.064 3.341 1.421", "Zn 9.926 9.537 2.943", "Zn 3.818 8.868 6.847", "Zn 7.093 2.094 10.325", "Zn 6.361 4.355 5.840", "Zn 4.840 5.120 11.964", "Zn 1.416 0.507 1.762", "Zn 5.680 9.101 4.647", "Zn 6.952 2.174 3.269", "Zn 1.356 4.616 4.303", "Zn 12.185 2.857 6.505", "Zn 7.024 5.011 9.833", "Zn 10.896 10.136 10.291", "Zn 1.831 7.584 8.358", "Zn 7.998 7.595 2.900", "Zn 12.009 11.471 3.974", "Zn 7.164 12.119 5.444", "Zn 3.271 10.149 1.024", "O 1.522 8.325 3.455", "O 3.692 9.069 4.914", "O 5.550 7.026 0.010", "O 11.120 11.023 7.213", "O 7.998 3.360 6.293", "O 3.132 8.072 1.088", "O 10.183 11.006 4.349", "O 1.183 11.231 5.299", "O 6.362 6.802 9.366", "O 4.137 8.745 10.217", "O 9.974 5.869 5.982", "O 5.822 8.580 6.494", "O 8.771 8.484 4.502", "O 4.101 6.309 2.990", "O 8.064 7.825 11.528", "O 3.101 11.710 10.548", "O 8.999 5.556 9.395", "O 0.484 0.985 3.424", "O 8.132 1.064 4.353", "O 1.796 6.987 10.292", "O 6.816 4.513 11.680", "O 3.710 6.925 7.679", "O 1.538 3.152 5.536", "O 10.319 10.264 12.233", "O 10.582 8.152 10.454", "O 9.273 8.140 7.429", "O 8.344 10.664 2.183", "O 10.935 3.779 7.701", "O 9.226 1.285 7.370", "O 1.781 2.530 10.672", "O 1.641 9.784 12.263", "O 0.063 6.816 8.209", "O 3.848 1.841 8.969", "O 5.582 1.594 11.554", "O 5.786 11.116 4.379", "O 6.839 0.514 9.101", "O 11.431 1.195 9.781", "O 7.920 2.820 1.671", "O 9.853 7.824 1.944", "O 10.379 0.765 2.091", "O 2.826 4.939 0.068", "O 6.247 8.552 2.881", "O 9.431 11.344 9.728", "O 9.564 5.544 0.374", "O 3.063 1.418 1.079", "O 0.274 10.723 9.622", "O 4.936 10.961 1.340", "O 7.303 5.869 2.326", "O 7.195 9.390 9.274", "O 9.005 2.681 10.159", "O 4.914 3.957 1.349", "O 1.797 4.294 2.504", "O 11.788 8.666 5.883", "O 2.003 6.150 5.426", "O 0.857 1.238 7.353", "O 11.777 10.300 2.368", "O 5.810 3.485 4.186", "O 2.186 9.421 7.805", "O 4.511 3.999 6.675", "O 7.181 5.931 6.567", "O 12.033 5.009 10.453", "O 10.372 4.119 2.745", "O 0.419 0.239 0.129", "O 1.813 4.272 8.350", "O 4.134 4.921 10.025", "O 10.898 2.796 12.290", "O 2.493 11.256 2.545", "O 3.643 0.872 4.713", "O 12.032 5.884 3.836", "O 0.385 6.918 0.960", "O 8.056 10.893 6.646", "O 6.015 0.970 2.072", "O 5.827 1.065 6.453", "O 10.949 2.750 4.984", "O 6.614 3.385 8.825", "O 4.657 10.963 7.613", "O 8.375 0.563 12.056", "O 6.789 10.624 11.701"], "greatest_shear_stress_from_being_held_cubic_GPa": 0.8}, "network_in_r²SCAN": {"percent_of_atoms_by_their_number_of_bonds": {"In": {"5": 67, "6": 33}, "Zn": {"4": 88, "5": 12}, "O": {"3": 8, "4": 86, "5": 6}}, "bonds'_quartiles_Å": {"In–O": [2.117, 2.172, 2.227], "Zn–O": [1.946, 1.985, 2.035]}, "percent_of_linked_polyhedra_that_share": {"a corner": 84, "an edge": 16, "a face": 0}, "radius_of_a_cell's_widest_void_to_the_nuclei_Å": 2.4, "Bragg_strength": 0.21, "percent_of_crystal-like_atoms": 6, "mean_Bader_charges_e": {"In": 1.91, "Zn": 1.28, "O": -1.28}}, "edge_states_in_HSE06": {"highest_filled": {"atoms_that_it_is_spread_over": 17, "percent_on": {"In": 1, "Zn": 20, "O": 80}}, "lowest_empty": {"atoms_that_it_is_spread_over": 134, "percent_on": {"In": 14, "Zn": 41, "O": 45}}}, "values": {"gap, in eV": {"r²SCAN": 0.92, "TASK": 1.79, "HSE06": 2.04, "HISS": 2.92, "DD-PBE0": 2.76, "DD-RSH-CAM": 3.62, "G₀W₀ on r²SCAN": 2.36}, "valence edge against a reference at the O atoms, in eV": {"r²SCAN": -9.98, "TASK": -10.47, "HSE06": -10.84, "HISS": -11.86, "DD-PBE0": -11.27, "DD-RSH-CAM": -12.18}, "conduction edge against a reference at the O atoms, in eV": {"r²SCAN": -9.07, "TASK": -8.68, "HSE06": -8.8, "HISS": -8.94, "DD-PBE0": -8.51, "DD-RSH-CAM": -8.56}, "electron's effective mass, in m₀": {"r²SCAN": 0.195, "TASK": 0.261, "HSE06": 0.241}, "optical permittivity ε∞": {"r²SCAN": 4.5, "DD-PBE0": 3.89}, "ions' part of the static permittivity": {"r²SCAN": 8.0}, "density, in g/cm³": {"r²SCAN": 5.83}, "mean In–O bond, in Å": {"r²SCAN": 2.187}, "mean Zn–O bond, in Å": {"r²SCAN": 1.999}, "mean number of bonds of In": {"r²SCAN": 5.33}, "mean number of bonds of Zn": {"r²SCAN": 4.12}, "mean number of bonds of O": {"r²SCAN": 3.99}}, "ageing_in_r²SCAN": {"trials": 306, "of_which_lowered_the_cell": 0, "lower_forms_taken": 0, "each_cell's_fall_in_energy_eV": [0.0], "like_trials_afterwards_at_random_sites": 24, "falls_of_over_0.04_eV_in_those": []}, "note_on_the_runs": "A run of the ageing, or of its test, holds dozens to hundreds of relaxations, of which only the longest gives the steps and atoms below. A figure in a warning there is one run's.", "run_times": ["anneals by molecular dynamics, and relaxations with a learned potential, and not DFT, 3 runs (150 atoms): 100 to 1,081 s each on one shared H100.", "r²SCAN relaxation of the atoms and the volume, in our DFT code (150 atoms): 11 s on one H200.", "r²SCAN relaxations that age the cell, in our DFT code (149 atoms): 753 s on one H200.", "permittivities by perturbation theory, in r²SCAN and then DD-PBE0, in our DFT code (150 atoms): 126 s on one H200.", "single points in r²SCAN, TASK, HSE06, HISS, DD-PBE0, DD-RSH-CAM, with the search for lower states, in our DFT code (150 atoms): 169 s on one H200.", "G₀W₀ on r²SCAN, in our DFT code (150 atoms): 31 s on one H200.", "effective masses by perturbation theory, in r²SCAN, TASK and HSE06, in our DFT code (150 atoms): 18 s on one H200.", "r²SCAN relaxations that test the cell's ageing, in our DFT code (149 atoms): 75 s on one H200."]}